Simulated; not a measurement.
{"formula": "AgCO3", "space_group": "C2/c", "property": "effective masses", "method": {"name": "r²SCAN without spin–orbit coupling or phonons, as the bare bands' conductivity masses, averaged over each edge's carriers at 300 K", "program": "The DFT code and BoltzTraP2 26.3.1"}, "notes": ["A carrier's mass is the harmonic mean over directions.", "The distance to the next band is the least at one k-point, among the states within 0.1 eV of the edge.", "The moments are held in their order, which a real crystal may have lost at 300 K. Another order, even of nearly the same energy, can halve or double a heavy mass.", "The remaining notes are on the crystal's structure and ground state.", "r²SCAN can choose the wrong magnetic order, or give one to a crystal that really has none."], "caution": "Some of these results are doubtful; see the notes after them.", "structure": {"cell": {"a": 8.987, "b": 4.772, "c": 6.588, "beta": 124.26}, "sites": [["Ag", "4c", 0.25, 0.25, 0], ["C", "4e", 0, 0.2414, 0.25], ["O", "4e", 0, 0.5147, 0.25], ["O", "8f", 0.133, 0.1161, 0.2703]], "relaxed_in": "r²SCAN", "starting_structure": "a calculated one from the Materials Project"}, "values": {"electron_mass_mₑ": 8.4, "electron_masses_by_direction_mₑ": {"along b": 4.7, "at 8° from the normal to the ab plane": 11, "at 8° from a": 19}, "electron_density_of_states_mass_mₑ": 19, "effective_density_of_conduction_states_at_300_K_per_cm3": 2e+21, "distance_to_the_next_conduction_band_of_its_spin_eV": 0.0, "hole_mass_mₑ": 1.6, "hole_masses_by_direction_mₑ": {"at 12° from the normal to the bc plane": 0.66, "along b": 3.3, "at 12° from c": 9.8}, "hole_density_of_states_mass_mₑ": 5.4, "effective_density_of_valence_states_at_300_K_per_cm3": 3.2e+20, "distance_to_the_next_valence_band_of_its_spin_eV": 0.0}, "ground_state": {"method": "r²SCAN", "program": "dft", "energy_above_hull_meV_per_atom": 7, "magnetic_order": "antiferromagnetic", "kind_of_order_is_decided_in_this_method": false}, "notes_on_the_results": {"notes": ["Two bands of one spin meet at the valence top, to within 5 meV.", "The gap of these bands, 0.53 eV, is well under HSE06's, 1.82, so their edges may be other states than the real ones, or have other shapes.", "The magnetic cell is twice as large as the crystal's primitive cell. That folds the bands, so the next band can be the same one, brought from another wavevector.", "The remaining notes are on the crystal's structure and ground state.", "The crystal's relaxation began in space group R-3c with 10 atoms in the primitive cell, and didn't keep that symmetry.", "The magnetic order is undecided, since the states that were compared may fill their orbitals differently.", "Without a U, the gap in r²SCAN of a compound with moments on an open d shell can be several times too narrow."], "on_the_method": {"known_error": "We have no test on magnets or on bands as narrow as its electrons', whose masses depend strongly on the functional, and whose real carriers often hop as small polarons."}}, "run_times": {"this_property": ["r²SCAN single point with band energies, 6 runs (20 atoms, 150 k-points, spin-polarised): from 12 s (bands at 2 k-points) to 45 s (bands at 320 k-points) on 16 vCPUs (AMD EPYC), summing to 2.7 min.", "BoltzTraP2, band interpolation and Boltzmann transport (20 atoms, 12 bands, 593 irreducible k-points): 11 s on 4 vCPUs (AMD EPYC).", "Together these used 44 vCPU-minutes."]}}